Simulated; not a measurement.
{"formula": "Bi2WO6", "space_group": "P4_2/mnm", "property": "orbital make-up of the electronic states", "method": {"name": "r²SCAN, with Löwdin's projections of the states", "program": "our DFT code", "known_error": "In our tests on 61 crystals, our DFT code and VASP agreed within 0.05 eV on a centre and 1 point on a share nine times in ten, but another choice of orbitals often changes a share by 10 to 60% of itself, and typically moves a centre by 0.1 eV, or by 0.3 for an early metal's d and 0.7 for a metal's p."}, "notes": ["Our DFT code projects the states on free atoms' orbitals, made orthogonal by Löwdin's method, and our own script averages over energy, so counts and shares are approximate.", "A shell's centre is the mean energy of the middle 80% of its filled states, over all its element's atoms, and its marks are the means around their 10% and 90% points. Its count includes its share of the bonds, so a formally empty shell has one too.", "What a shell has below the lowest energy that is counted, as in the 2s bands of N, O and F, is left out, so its count can be short.", "Energies are from the valence-band top, and states are counted down to −12 eV, or −17 for Bi 6s. A shell may have gaps between its marks, so its centre is a mean and needn't be a level. Weight in a distant band can pull a mark far out, and the centre too.", "The shares of the highest filled and the lowest empty state are means over any states that are degenerate with them. Those within 0.3 eV can differ, since a flatter band nearby can outweigh that state.", "The rest of the states lies in shells that aren't named, such as most elements' outer s, or in no orbital, as between the atoms. Most metals' empty p shells aren't projected on, so their neighbours' counts and shares take in part of that weight.", "These states are calculated without spin–orbit coupling, which would split Bi 6p and W 5d.", "The remaining notes are on the crystal's structure and ground state.", "The gap in r²SCAN is typically 20 to 30% too narrow, by our tests.", "With spin–orbit coupling a gap in r²SCAN is usually too narrow, so it needn't be nearer the real one than the gap without."], "caution": "The crystal's structure or ground state is in some doubt; see the notes after the results.", "values": {"filled_shells": {"Bi 6s": {"electrons_per_atom": 1.8, "centre_eV": -8.48, "lower_mark_eV": -10.3, "upper_mark_eV": -0.9}, "Bi 6p": {"electrons_per_atom": 1.2, "centre_eV": -4.55, "lower_mark_eV": -6.3, "upper_mark_eV": -2.3}, "W 5d": {"electrons_per_atom": 3.1, "centre_eV": -4.91, "lower_mark_eV": -6.5, "upper_mark_eV": -2.4}, "O 2p": {"electrons_per_atom": 4.9, "centre_eV": -3.24, "lower_mark_eV": -6.1, "upper_mark_eV": -1.2}}, "shares_within_0.3_eV_of_the_valence_band_top_percent": {"O 2p": 75, "Bi 6s": 19, "W 5d": 2, "Bi 6p": 1, "the rest": 2}, "shares_within_0.3_eV_of_the_conduction_band_bottom_percent": {"W 5d": 53, "Bi 6p": 29, "O 2p": 13, "the rest": 4}, "shares_of_the_highest_filled_state_percent": {"O 2p": 74, "Bi 6s": 24, "the rest": 2}, "shares_of_the_lowest_empty_state_percent": {"W 5d": 53, "Bi 6p": 34, "O 2p": 8, "the rest": 5}}, "structure": {"cell": {"a": 5.035, "c": 10.352}, "sites": [["Bi", "4e", 0, 0, 0.3363], ["W", "2a", 0, 0, 0], ["O", "4f", 0.2751, 0.2751, 0], ["O", "8j", 0.3189, 0.3189, 0.363]], "relaxed_in": "r²SCAN", "starting_structure": "a calculated one from the Alexandria database"}, "ground_state": {"method": "r²SCAN", "program": "our DFT code", "energy_above_hull_meV_per_atom": 128, "magnetic_order": "none"}, "notes_on_the_results": {"notes": ["The remaining notes are on the crystal's structure and ground state.", "The crystal lies 128 meV per atom above another structure of this formula, a measured one (COD 2108252) in space group Pca2_1."]}, "run_times": {"this_property": ["Our DFT code, r²SCAN single point with density of states (18 atoms, 75 k-points, 726-point k-mesh for the density of states): 16 s on 16 vCPUs (AMD EPYC)."]}}